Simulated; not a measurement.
{"subject": "Diffusion of one Co adatom on Cu(110) under 1.5% of biaxial compression", "series": ["Adatoms on Cu(110) under 1.5% of biaxial compression, in which the adatom changes", "Co adatoms on Cu(110), under strain, in which the biaxial strain changes"], "substrate": "The cell has Cu₈₄ and one adatom, in 9.92 × 10.52 Å at 90°, and is 23.1 Å high. It was cut from the fcc crystal (a = 3.561 Å in r²SCAN+rVV10), with close-packed rows along x, and its lowest 36 atoms are held. The clean slab was relaxed in each semilocal method, also from one random shake, which found nothing lower by over 0.02 eV. No other reconstruction was tried, whatever the real face does.", "method": {"r²SCAN+rVV10": "Plane-wave PAW in the DFT code, with a cutoff of 510 eV (the middle of a smooth one), 3 × 3 k-points centred on Γ, Gaussian smearing of 0.15 eV extrapolated to zero, and a dipole correction. Spin is collinear, with a free moment. Each site and saddle is converged to 0.03 eV/Å on DFT's own forces, and each saddle's DFT curvature along its path is negative or nearly zero, unless a doubt says otherwise. Forces had an SCF tolerance of 1e-6 eV an atom, which is looser than the default. Each energy had the default, and the program's search for lower electronic states.", "PBEsol": "Converged in the same way at its own lattice constant (+0.1%), with a cutoff of 420 eV. r²SCAN+rVV10's points didn't give its barriers, so it had a search of its own, from those paths.", "RPBE": "Converged in the same way at its own lattice constant (+3.2%), with a cutoff of 420 eV. r²SCAN+rVV10's points didn't give its barriers, so it had a search of its own, from those paths.", "search": "The learned potential PET-OMat-S v1.0.0, corrected to this case's 21 r²SCAN+rVV10 points, proposed the structures. From 6 unlike places it found 2 sites and traced 4 paths between sites, and 3 exchanges with one surface atom, of which DFT followed the lowest if it came within about 0.6 eV of the hops. Every energy here is DFT's, but which sites a saddle joins, and the stability of each point in other directions, rest on that corrected potential.", "left_out": "The energies have no zero-point or thermal part, and no spin–orbit coupling. The cell is neutral, and the surface has no defects but those named."}, "known_errors": ["No measurement on a strained, capped, alloyed or partly covered metal was compared. Against 87 measured barriers on flat faces, mostly of metals, r²SCAN+rVV10's median error is 26% (0.08 eV), more often too high than too low, which misses our mark of 20%. Between cases that share an adatom or a substrate and differ by over 0.1 eV, it has the right order in 169 of 186 pairs, with a mean error of 47% of the mean difference. The measurements have errors too, and those of different laboratories sometimes differ severalfold. On the 67 that all three have, the median errors are 25% in r²SCAN+rVV10, 26% in PBEsol and 19% in RPBE.", "Against 26 measured adsorption energies of metal atoms, nearly all on metals, r²SCAN+rVV10's median error is 26% (0.53 eV; always guessing the measured median gives 15%), and it binds too strongly in 21. That misses our mark of 10%.", "A harder search from other starts, begun on another potential, was made for 24 random cases of this sort. It changed none of 31 barriers by over 0.03 eV, and 2 more had a value in only one of the searches. Rearranged structures are only met by chance, and it met one over 0.1 eV below the usual search's lowest in 1 of those cases. In one its lowest site was 1.6 eV (20%) higher.", "In 15 random cases on flat metals, two more layers with a finer k-mesh and more vacuum changed barriers by a mean of 0.01 eV (2% of their mean size) and at most 0.03 eV, and adsorption energies by a mean of 0.04 eV (1% or less of their mean size) and at most 0.14 eV. In 1 case the larger cell gave no barrier. In one more the two cells' lowest sites were unlike structures, 2.8 eV apart.", "In 11 random cases on flat metals, a wider cell changed barriers by a mean of 0.01 eV (3% of their mean size) and at most 0.07 eV, and adsorption energies by a mean of 0.04 eV (1% of their mean size) and at most 0.11 eV. In one more the two cells' lowest sites were unlike structures, 1.1 eV apart."], "meanings": "An adsorption energy is from the clean slab and the free atom, and is negative where the atom binds. A barrier for hopping is the highest saddle on the lowest route that was found from the adatom's lowest site to a copy of it, less that site's energy. A structure counts as rearranged, and not as a site, if an atom of the slab has left its place, or if the adatom lies over 2 Å below where it would touch the slab from above (by covalent radii). In an exchange the adatom takes a surface atom's place, and that atom becomes the adatom. Its barrier also counts from the lowest site.", "energies_eV": {"barrier for hopping, in the easiest direction": {"r²SCAN+rVV10": 0.306}, "barrier for hopping, in any other direction": {"r²SCAN+rVV10": 1.437, "PBEsol": 1.69, "RPBE": 1.276}, "barrier for exchange with a surface atom": {"r²SCAN+rVV10": 0.333, "PBEsol": 0.324, "RPBE": 0.258}, "adsorption energy": {"r²SCAN+rVV10": -3.744, "PBEsol": -4.12, "RPBE": -2.978}}, "not_found": ["The barrier for hopping in the easiest direction isn't given in PBEsol, as PBEsol's lowest route shares its saddle with a downhill exchange, so the atom may be trapped on the way. That route's top lies 0.32 eV above the site.", "The barrier for hopping in the easiest direction isn't given in RPBE, as its search missed the leading method's route, whose saddle is lower in it."], "agreement_between_methods": ["The adsorption energy spans 1.142 eV among these 3 methods, or 32% of their mean size.", "They agree on the sign of each energy that more than one of them gives."], "rates_per_second": {"about": "At 25, 100, 250 and 400 °C, for crossing one copy of that saddle from the site that its barrier counts from, by transition-state theory with no tunnelling or recrossing. Every method takes r²SCAN+rVV10's prefactors, which treat the adatom alone, on a held slab, as a quantum harmonic oscillator. The prefactors haven't been checked against measurements, and an error of 0.1 eV in a barrier changes a rate 49-fold at 25 °C and 5.6-fold at 400 °C.", "hopping, in the easiest direction": {"prefactor": "3.0e12, 3.0e12, 3.0e12, 3.0e12 (from vibrations of 3.0, 5.2 and 5.7 THz at the site, and 5.0 and 5.9 THz across the saddle)", "r²SCAN+rVV10": "2.0e7, 2.2e8, 3.4e9, 1.5e10"}, "hopping, in any other direction": {"prefactor": "4.8e12, 4.8e12, 4.7e12, 4.7e12 (from vibrations of 3.0, 5.2 and 5.7 THz at the site, and 3.4 and 5.5 THz across the saddle)", "r²SCAN+rVV10": "2.5e-12, 1.9e-7, 6.8e-2, 8.2e1", "PBEsol": "1.3e-16, 7.1e-11, 2.5e-4, 1.0e0", "RPBE": "1.3e-9, 2.8e-5, 2.4e0, 1.3e3", "fastest_over_slowest": "1.0e7, 3.9e5, 9.7e3, 1.3e3"}, "exchange with a surface atom": {"prefactor": "3.0e12, 3.0e12, 3.0e12, 3.0e12 (assumed to be that for hopping in the easiest direction, so these rates may be tenfold off or more)", "r²SCAN+rVV10": "7.1e6, 9.6e7, 1.9e9, 9.7e9", "PBEsol": "1.0e7, 1.3e8, 2.3e9, 1.1e10", "RPBE": "1.3e8, 9.9e8, 9.9e9, 3.5e10", "fastest_over_slowest": "19, 10, 5.3, 3.6"}}, "routes_in_r²SCAN+rVV10": {"barrier for hopping, in the easiest direction": "The route runs along the close-packed rows. On the corrected potential the route has 2 moves, of 1.4 and 1.4 Å, and advances by (2.5, 0.0) Å.", "barrier for hopping, in any other direction": "The route runs across the close-packed rows. On the corrected potential the route has 3 moves, of 1.4, 2.4 and 1.4 Å, and advances by (0.0, -3.5) Å.", "barrier for exchange with a surface atom": "On the corrected potential the Cu atom that is pushed out ends 4.3 Å from where the adatom was, across the close-packed rows."}, "sites_and_saddles_in_r²SCAN+rVV10": {"lowest site": {"place": "a hollow of the trough", "nearest_neighbours_A": "1 Cu at 2.35, 4 Cu at 2.45", "height_over_the_clean_slab's_outermost_atom_A": 1.12, "most_displaced_atom_of_the_slab": "Cu, by 0.07 Å", "adatom's_Bader_charge_e": 0.16, "adatom's_Hirshfeld_moment_muB": 2.06, "cell's_moment_muB": 2.12, "change_in_the_work_function_eV": -0.12, "atoms_around_the_adatom_A": "Co 0.00 0.00 0.00; Cu 0.00 0.00 -2.35; Cu -1.24 -1.81 -1.09; Cu 1.24 -1.81 -1.09; Cu -1.24 1.81 -1.09; Cu 1.24 1.81 -1.09; Cu -2.47 0.00 -2.25; Cu 2.48 0.00 -2.25; Cu -1.24 -1.76 -3.60; Cu 1.25 -1.76 -3.60; Cu -1.24 1.76 -3.60; Cu 1.24 1.76 -3.60"}, "saddle of the hop in the easiest direction": {"energy_over_the_lowest_site_eV": 0.306, "nearest_neighbours_A": "1 Cu at 2.34, 1 Cu at 2.38, 1 Cu at 2.40, 1 Cu at 2.54, 1 Cu at 2.57", "height_over_the_clean_slab's_outermost_atom_A": 0.89, "most_displaced_atom_of_the_slab": "Cu, by 0.98 Å, with its neighbours 1 Cu at 2.35, 1 Cu at 2.37, 1 Co at 2.38, 1 Cu at 2.52, 1 Cu at 2.57, 1 Cu at 2.65 Å", "adatom's_Bader_charge_e": 0.16, "adatom's_Hirshfeld_moment_muB": 2.08, "cell's_moment_muB": 2.07, "change_in_the_work_function_eV": -0.05, "adatom's_rough_share_of_the_motion_along_the_path": 0.5, "atoms_around_the_adatom_A": "Co 0.00 0.00 0.00; Cu 0.82 -0.33 -2.17; Cu -0.48 2.29 -0.40; Cu -0.46 -2.18 -0.88; Cu 1.90 1.44 -0.85; Cu -1.63 -0.27 -1.97; Cu 1.99 -2.01 -0.85; Cu -2.84 1.51 -0.84; Cu -2.91 -2.06 -0.87; Cu -0.44 1.46 -3.35; Cu 3.28 -0.28 -2.04; Cu 0.82 3.23 -2.14; Cu -0.44 -2.08 -3.37"}, "saddle of the hop in another direction": {"energy_over_the_lowest_site_eV": 1.437, "place": "a short bridge, on a row", "nearest_neighbours_A": "2 Cu at 2.34", "height_over_the_clean_slab's_outermost_atom_A": 1.97, "most_displaced_atom_of_the_slab": "Cu, by 0.03 Å", "adatom's_Bader_charge_e": 0.11, "adatom's_Hirshfeld_moment_muB": 2.29, "cell's_moment_muB": 2.47, "change_in_the_work_function_eV": -0.25, "adatom's_rough_share_of_the_motion_along_the_path": 0.97, "atoms_around_the_adatom_A": "Co 0.00 0.00 0.00; Cu -1.27 0.00 -1.96; Cu 1.27 0.00 -1.96; Cu 0.00 -1.75 -3.14; Cu 0.00 1.76 -3.14; Cu -1.24 -3.49 -1.96; Cu 1.24 -3.49 -1.96; Cu -1.24 3.50 -1.96; Cu 1.24 3.50 -1.96; Cu -3.72 0.00 -1.96; Cu 3.72 0.00 -1.96"}, "saddle of the exchange": {"energy_over_the_lowest_site_eV": 0.333, "nearest_neighbours_A": "1 Cu at 2.36, 1 Cu at 2.38, 1 Cu at 2.40, 1 Cu at 2.52, 1 Cu at 2.61, 1 Cu at 2.64", "height_over_the_clean_slab's_outermost_atom_A": 0.54, "most_displaced_atom_of_the_slab": "Cu, by 1.70 Å, with its neighbours 1 Cu at 2.32, 1 Co at 2.38, 1 Cu at 2.39, 1 Cu at 2.52, 1 Cu at 2.54 Å", "adatom's_Bader_charge_e": 0.18, "adatom's_Hirshfeld_moment_muB": 2.02, "cell's_moment_muB": 2.06, "change_in_the_work_function_eV": -0.01, "adatom's_rough_share_of_the_motion_along_the_path": 0.31, "atoms_around_the_adatom_A": "Co 0.00 0.00 0.00; Cu 1.20 0.90 -1.83; Cu -0.50 -2.31 0.31; Cu -1.34 0.87 -1.79; Cu 2.33 -0.84 -0.49; Cu -0.07 2.55 -0.53; Cu -2.43 -0.91 -0.49; Cu -0.08 -0.89 -3.00; Cu 1.12 -2.62 -1.63; Cu -1.34 -2.67 -1.82; Cu 2.41 2.57 -0.53; Cu -2.54 2.58 -0.54; Cu 2.39 -0.91 -3.01; Cu -0.08 2.63 -3.05; Cu -2.57 -0.90 -3.03; Cu 3.66 0.84 -1.71"}, "end of the exchange": {"energy_over_the_lowest_site_eV": -0.03, "nearest_neighbours_A": "1 Cu at 2.45, 2 Cu at 2.47, 1 Cu at 2.49, 2 Cu at 2.50, 1 Cu at 2.55, 1 Cu at 2.56", "height_over_the_clean_slab's_outermost_atom_A": 0.09, "most_displaced_atom_of_the_slab": "Cu, by 2.45 Å, with its neighbours 1 Cu at 2.35, 2 Cu at 2.43, 1 Cu at 2.44, 1 Co at 2.45 Å", "place": "in the place of the atom that it pushed out", "adatom's_Bader_charge_e": 0.2, "adatom's_Hirshfeld_moment_muB": 1.98, "cell's_moment_muB": 2.05, "change_in_the_work_function_eV": -0.05, "atoms_around_the_adatom_A": "Co 0.00 0.00 0.00; Cu -1.28 -1.80 1.04; Cu -1.24 1.71 -1.26; Cu 1.24 1.71 -1.27; Cu 2.49 -0.03 -0.09; Cu 1.24 -1.79 -1.22; Cu -2.50 -0.01 -0.06; Cu -1.25 -1.79 -1.31; Cu 0.01 -0.04 -2.56; Cu 0.00 3.45 -0.09; Cu 2.48 -0.05 -2.56; Cu -2.48 -0.04 -2.57; Cu -0.01 -3.58 -0.05"}, "other site 1": {"energy_over_the_lowest_site_eV": 0.263, "nearest_neighbours_A": "1 Cu at 2.35, 2 Cu at 2.39, 1 Cu at 2.47, 1 Cu at 2.65, 1 Cu at 2.66", "height_over_the_clean_slab's_outermost_atom_A": 0.72, "most_displaced_atom_of_the_slab": "Cu, by 1.34 Å, with its neighbours 1 Co at 2.35, 2 Cu at 2.37, 1 Cu at 2.47, 2 Cu at 2.62 Å", "adatom's_Bader_charge_e": 0.17, "adatom's_Hirshfeld_moment_muB": 2.03, "cell's_moment_muB": 2.01, "change_in_the_work_function_eV": -0.02, "atoms_around_the_adatom_A": "Co 0.00 0.00 0.00; Cu -0.01 -2.35 -0.05; Cu 1.24 0.59 -1.95; Cu -1.26 0.59 -1.95; Cu -0.01 2.36 -0.71; Cu 2.27 -1.20 -0.65; Cu -2.29 -1.20 -0.65; Cu -0.01 -1.19 -3.17; Cu 2.46 2.29 -0.70; Cu -2.48 2.29 -0.70; Cu 1.24 -2.98 -1.96; Cu -1.26 -2.98 -1.96; Cu -0.01 2.34 -3.22; Cu 3.70 0.51 -1.85; Cu -3.72 0.51 -1.85"}}, "in_the_other_searches": {"PBEsol": {"lowest site": {"place": "a hollow of the trough", "nearest_neighbours_A": "1 Cu at 2.32, 4 Cu at 2.40", "size_of_the_adatom's_moment_muB": 1.88}, "saddle of the easiest hop": {"nearest_neighbours_A": "1 Cu at 2.30, 1 Cu at 2.33, 1 Cu at 2.36, 1 Cu at 2.49, 1 Cu at 2.50", "size_of_the_adatom's_moment_muB": 1.82}}, "RPBE": {"lowest site": {"place": "a hollow of the trough", "nearest_neighbours_A": "1 Cu at 2.41, 2 Cu at 2.49, 2 Cu at 2.50", "size_of_the_adatom's_moment_muB": 2.0}, "saddle of the easiest hop": {"place": "a long bridge, in the trough", "nearest_neighbours_A": "2 Cu at 2.35, 1 Cu at 2.52, 1 Cu at 2.53", "size_of_the_adatom's_moment_muB": 2.02}}}, "clean_surface": {"work_function_eV": {"r²SCAN+rVV10": 4.38, "PBEsol": 4.43, "RPBE": 4.14}, "top_layer's_d_band_centre_from_the_Fermi_level_eV": {"r²SCAN+rVV10": {"Cu": -2.48}}}, "free_atom": {"moment_muB": {"r²SCAN+rVV10": 3.0, "PBEsol": 3.0, "RPBE": 3.0}}, "run_times": ["r²SCAN+rVV10 relaxation of a bulk metal in the DFT code (1 atoms): 8 s on 8 vCPUs (AMD EPYC).", "r²SCAN+rVV10 relaxation of a clean slab (84 atoms): 403 s on 16 vCPUs (AMD EPYC).", "search for sites and paths on the learned potential PET-OMat-S v1.0.0 (85 atoms): 138 s on 8 vCPUs (AMD EPYC).", "r²SCAN+rVV10 single points that steer the search in the DFT code, 4 runs (85 atoms): 23 to 59 s each on one H100.", "search for sites and paths on the learned potential PET-OMat-S v1.0.0, corrected to the DFT points so far, 8 runs (85 atoms): 130 to 225 s each on 8 vCPUs (AMD EPYC, Intel Xeon).", "r²SCAN+rVV10 points that settle a minimum, and its search for lower states, in the DFT code, 3 runs (85 atoms): 56 to 75 s each on one H100.", "r²SCAN+rVV10 points that settle a saddle, and its search for lower states, in the DFT code, 3 runs (85 atoms): 64 to 114 s each on one H100.", "r²SCAN+rVV10 single point of a clean slab, with the search for lower states, in the DFT code (84 atoms): 34 s on one H100.", "r²SCAN+rVV10 states of a free atom in the DFT code (1 atoms): 152 s on 8 vCPUs (AMD EPYC).", "r²SCAN+rVV10 single points for the adatom's vibrations in the DFT code, 3 runs (85 atoms): 60 to 89 s each on one H100.", "PBEsol relaxation of a bulk metal in the DFT code (1 atoms): 7 s on 8 vCPUs (AMD EPYC).", "PBEsol relaxation of a clean slab, 2 runs (84 atoms): 37 to 321 s each on 16 vCPUs (AMD EPYC).", "PBEsol single point of a clean slab, with the search for lower states, in the DFT code (84 atoms): 442 s on 16 vCPUs (Intel Xeon).", "PBEsol states of a free atom in the DFT code (1 atoms): 26 s on 8 vCPUs (AMD EPYC).", "PBEsol points that settle a minimum, and its search for lower states, in the DFT code, 3 runs (85 atoms): 31 to 63 s each on one H100.", "PBEsol points that settle a saddle, and its search for lower states, in the DFT code, 3 runs (85 atoms): 43 to 61 s each on one H100.", "PBEsol single points that steer the search in the DFT code (85 atoms): 16 s on one H100.", "RPBE relaxation of a bulk metal in the DFT code (1 atoms): 6 s on 8 vCPUs (AMD EPYC).", "RPBE relaxation of a clean slab, 2 runs (84 atoms): 31 to 713 s each on 16 vCPUs (AMD EPYC, Intel Xeon).", "RPBE single point of a clean slab, with the search for lower states, in the DFT code (84 atoms): 441 s on 16 vCPUs (Intel Xeon).", "RPBE states of a free atom in the DFT code (1 atoms): 30 s on 8 vCPUs (AMD EPYC).", "RPBE points that settle a minimum, and its search for lower states, in the DFT code, 3 runs (85 atoms): 34 to 46 s each on one H100.", "RPBE points that settle a saddle, and its search for lower states, in the DFT code, 4 runs (85 atoms): 58 to 115 s each on one H100.", "RPBE single points that steer the search in the DFT code, 3 runs (85 atoms): 15 to 23 s each on one H100."]}